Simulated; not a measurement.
{"formula": "NaHoGeO4", "space_group": "Pnma", "property": "Bader charges", "method": {"name": "r²SCAN, with Bader's analysis of the density", "program": "our DFT code", "known_error": "In our tests on ten compounds of lanthanides with 4f in the core, our DFT code's charge on the lanthanide was 0.03 to 0.08 e higher than VASP's, and no other element's differed by more."}, "notes": ["A Bader charge is not an oxidation state: in a salt it's usually smaller, and in an alloy it also counts how the atoms share the space.", "Our own script averages the atoms' charges, and gives any maximum of the density on a bond between two like atoms of a non-metal or metalloid to those atoms.", "The remaining notes are on the crystal's structure and ground state.", "Ho is calculated as trivalent, with its 4f electrons held in the core, so their moment and levels are left out. Its PAW file is pslibrary's, regenerated with an added f projector that was set by agreement with VASP.", "The gap in r²SCAN is usually too narrow, but the 4f levels that are left out, above all Pr's and Tb's, can really lie inside a wide gap, and make the real one narrower still."], "values": {"mean_charges_e": {"Na": 0.88, "Ho": 2.25, "Ge": 2.41, "O": -1.39}, "mean_basin_volumes_Å3": {"Na": 8.3, "Ho": 13.6, "Ge": 8.0, "O": 16.4}}, "structure": {"cell": {"a": 11.363, "b": 6.406, "c": 5.252}, "sites": [["Na", "4a", 0, 0, 0], ["Ho", "4c", 0.2229, 0.25, 0.4959], ["Ge", "4c", 0.403, 0.25, 0.0552], ["O", "4c", 0.046, 0.25, 0.3247], ["O", "4c", 0.3897, 0.25, 0.7276], ["O", "8d", 0.1738, 0.5416, 0.7089]], "relaxed_in": "r²SCAN", "starting_structure": "a measured one from the Crystallography Open Database"}, "ground_state": {"method": "r²SCAN", "program": "our DFT code", "energy_above_hull_meV_per_atom": 0, "magnetic_order_without_4f_moments": "none"}, "run_times": {"this_property": ["Our DFT code, r²SCAN single point with Bader charges (28 atoms, 108 k-points): 17 s on 16 vCPUs (AMD EPYC)."]}}